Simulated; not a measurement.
{"formula": "Li4MoO5", "space_group": "P-1", "property": "phonon spectrum", "method": {"name": "harmonic phonons by finite displacements in r²SCAN", "program": "The DFT code for the forces and phonopy 4.13 for the interpolation, with our own scripts for the force constants and sums", "known_error": "In our tests of r²SCAN on insulators without moments, the highest optical frequency at Γ, without any longitudinal shift, was typically 1.3% from the measured one (91 crystals) and the entropy at 298 K 1.2% (62), with nine in ten within about 6 and 4%, but one soft polar mode was 30% too low."}, "notes": ["The force constants are from frozen waves at 8 distinct wavevectors, on a superlattice that is at least 10 Å across.", "The LO–TO splitting is from Born charges and ε∞ found by perturbation theory with r²SCAN.", "The optical frequencies at Γ are without the shift of the longitudinal modes.", "The sums over the modes are given whether or not the crystal survives to each temperature, and leave out anharmonicity and thermal expansion.", "An instability between the calculated wavevectors could be missed, as could a weak one to a uniform strain.", "The Debye temperature is that of a Debye spectrum with the same mean frequency, and can lie far from the usual one, which rests on the sound waves.", "The dispersion's lines are in the reciprocal axes of the conventional cell, and run from Γ up to the wave that doubles the primitive cell. A point with * is interpolated, which is least sure for the lowest branches, and can make a real mode imaginary. At ζ = 0 the longitudinal modes have their shift for that direction.", "Wavevectors q are in the reciprocal axes of the conventional cell.", "The remaining notes are on the crystal's structure and ground state.", "A real form can lie above another if it is made at high pressure or temperature. DFT can also misrank two forms, as r²SCAN puts rutile above anatase, and hcp Co above bcc.", "In a wide-gap oxide of Ti, V, Nb, Ta, Mo or W, the gap in r²SCAN is typically 0 to 15% below the measured edge of absorption, by our tests."], "structure": {"cell": {"a": 5.045, "b": 5.111, "c": 7.652, "alpha": 107.93, "beta": 102.26, "gamma": 101.52}, "sites": [["Li", "1a", 0, 0, 0], ["Li", "1f", 0.5, 0, 0.5], ["Li", "2i", 0.0784, 0.1872, 0.703], ["Li", "2i", 0.1878, 0.3844, 0.3886], ["Li", "2i", 0.2809, 0.6046, 0.0986], ["Mo", "2i", 0.3979, 0.7678, 0.7824], ["O", "2i", 0.0755, 0.6069, 0.8447], ["O", "2i", 0.1696, 0.8125, 0.5753], ["O", "2i", 0.2759, 0.0129, 0.2479], ["O", "2i", 0.3688, 0.1782, 0.9595], ["O", "2i", 0.4504, 0.4259, 0.6614]], "relaxed_in": "r²SCAN", "starting_structure": "a measured one from the Crystallography Open Database"}, "values": {"has_imaginary_modes": false, "highest_frequency_cm-1": 861, "optical_frequencies_at_gamma_cm-1": [82, 163, 168, 176, 180, 226, 231, 237, 241, 257, 259, 265, 266, 271, 278, 281, 294, 301, 303, 320, 329, 333, 335, 337, 340, 357, 358, 377, 378, 384, 394, 394, 402, 409, 416, 421, 435, 448, 451, 456, 461, 470, 475, 486, 491, 502, 504, 564, 601, 606, 644, 669, 699, 725, 742, 796, 822], "highest_longitudinal_frequency_at_gamma_cm-1": 861, "frequencies_at_zone_boundary_cm-1": {"q = (0, 0, 1/2)": [54, 65, 96, 119, 135, 139, 191, 198, 218, 234, 242, 245, 248, 260, 263, 270, 274, 283, 289, 299, 308, 310, 314, 329, 332, 338, 341, 350, 357, 362, 370, 377, 380, 395, 402, 412, 417, 426, 439, 447, 451, 456, 461, 464, 485, 488, 488, 500, 507, 525, 570, 615, 618, 637, 719, 724, 742, 746, 821, 832], "q = (0, 1/2, 1/2)": [86, 93, 94, 148, 158, 162, 185, 203, 206, 224, 230, 237, 251, 260, 265, 274, 281, 288, 291, 292, 303, 308, 314, 320, 323, 331, 342, 342, 355, 360, 364, 377, 379, 391, 398, 414, 417, 425, 430, 434, 439, 453, 454, 463, 473, 480, 490, 491, 540, 553, 586, 603, 615, 630, 687, 703, 740, 784, 826, 842], "q = (0, 1/2, 0)": [88, 94, 130, 142, 149, 174, 178, 180, 209, 225, 239, 242, 248, 250, 253, 262, 278, 280, 286, 293, 294, 296, 322, 328, 335, 336, 338, 346, 346, 358, 373, 379, 382, 399, 407, 416, 426, 426, 429, 432, 437, 448, 454, 465, 474, 479, 488, 503, 526, 540, 562, 612, 621, 641, 677, 731, 745, 790, 808, 844], "q = (1/2, 0, 1/2)": [94, 107, 127, 144, 167, 171, 181, 191, 198, 232, 236, 241, 246, 257, 259, 275, 279, 283, 283, 292, 304, 309, 312, 313, 318, 328, 328, 345, 352, 365, 378, 380, 386, 392, 407, 414, 418, 425, 427, 431, 442, 442, 452, 453, 477, 477, 486, 505, 515, 528, 574, 590, 658, 658, 722, 725, 756, 771, 806, 824], "q = (1/2, 0, 0)": [97, 100, 117, 154, 165, 178, 178, 206, 208, 222, 232, 232, 249, 253, 257, 263, 267, 283, 290, 301, 308, 315, 323, 326, 336, 340, 341, 343, 347, 352, 370, 380, 392, 397, 405, 406, 406, 410, 423, 430, 439, 447, 453, 461, 471, 482, 485, 504, 508, 538, 575, 587, 648, 672, 693, 738, 770, 787, 797, 820], "q = (1/2, 1/2, 0)": [102, 108, 135, 160, 162, 172, 179, 198, 213, 220, 232, 240, 241, 251, 266, 269, 277, 285, 291, 299, 303, 311, 317, 323, 327, 330, 339, 351, 354, 362, 363, 370, 379, 381, 384, 395, 402, 412, 416, 418, 440, 444, 474, 479, 480, 489, 497, 498, 523, 528, 557, 610, 647, 655, 666, 723, 756, 775, 810, 834], "q = (1/2, 1/2, 1/2)": [105, 107, 152, 156, 164, 174, 180, 202, 211, 221, 223, 225, 248, 261, 264, 265, 278, 283, 286, 288, 290, 304, 311, 316, 321, 332, 335, 351, 353, 370, 372, 374, 378, 380, 386, 400, 407, 409, 417, 423, 437, 457, 469, 471, 483, 487, 492, 505, 533, 540, 545, 599, 639, 660, 674, 730, 754, 773, 812, 821]}, "dispersion_cm-1": {"(ζ, 0, 0)": {"ζ = 0": [0, 0, 0, 82, 163, 175, 180, 181, 228, 231, 241, 247, 257, 259, 265, 267, 274, 278, 290, 295, 301, 303, 320, 331, 333, 337, 340, 345, 358, 373, 377, 380, 384, 394, 402, 409, 416, 421, 425, 448, 451, 452, 461, 470, 475, 484, 491, 497, 504, 527, 564, 601, 643, 661, 699, 725, 736, 796, 816, 822], "ζ = 1/4*": [60, 76, 92, 122, 156, 171, 178, 194, 219, 227, 233, 240, 249, 258, 267, 269, 271, 278, 293, 300, 303, 312, 315, 320, 333, 337, 339, 351, 359, 363, 371, 375, 380, 395, 402, 413, 414, 419, 425, 439, 447, 448, 460, 467, 477, 481, 484, 492, 511, 532, 575, 592, 643, 667, 702, 733, 743, 796, 808, 822], "ζ = 1/2": [97, 100, 117, 154, 165, 178, 178, 206, 208, 222, 232, 232, 249, 253, 257, 263, 267, 283, 290, 301, 308, 315, 323, 326, 336, 340, 341, 343, 347, 352, 370, 380, 392, 397, 405, 406, 406, 410, 423, 430, 439, 447, 453, 461, 471, 482, 485, 504, 508, 538, 575, 587, 648, 672, 693, 738, 770, 787, 797, 820]}, "(0, ζ, 0)": {"ζ = 0": [0, 0, 0, 82, 163, 169, 180, 186, 227, 231, 239, 241, 257, 259, 265, 271, 276, 281, 295, 301, 301, 320, 321, 332, 333, 337, 340, 343, 358, 376, 377, 384, 392, 394, 401, 408, 413, 421, 429, 442, 451, 455, 461, 465, 475, 485, 491, 502, 504, 558, 564, 601, 623, 650, 684, 699, 725, 764, 822, 855], "ζ = 1/4*": [41, 82, 101, 104, 145, 165, 182, 198, 213, 232, 238, 239, 248, 256, 258, 268, 272, 278, 285, 294, 302, 316, 318, 325, 330, 333, 341, 352, 357, 368, 374, 380, 387, 400, 403, 409, 418, 424, 435, 437, 442, 454, 460, 465, 474, 484, 488, 497, 516, 549, 563, 601, 628, 640, 682, 719, 735, 775, 818, 850], "ζ = 1/2": [88, 94, 130, 142, 149, 174, 178, 180, 209, 225, 239, 242, 248, 250, 253, 262, 278, 280, 286, 293, 294, 296, 322, 328, 335, 336, 338, 346, 346, 358, 373, 379, 382, 399, 407, 416, 426, 426, 429, 432, 437, 448, 454, 465, 474, 479, 488, 503, 526, 540, 562, 612, 621, 641, 677, 731, 745, 790, 808, 844]}, "(0, 0, ζ)": {"ζ = 0": [0, 0, 0, 82, 163, 168, 180, 186, 231, 234, 241, 248, 258, 259, 265, 271, 274, 281, 295, 301, 302, 320, 327, 333, 334, 336, 340, 351, 358, 363, 377, 381, 384, 394, 400, 404, 412, 421, 434, 442, 451, 454, 461, 468, 475, 484, 491, 502, 504, 537, 564, 601, 613, 668, 699, 725, 738, 757, 822, 832], "ζ = 1/4*": [31, 55, 75, 86, 148, 151, 188, 201, 218, 237, 242, 246, 255, 258, 268, 270, 274, 283, 288, 300, 304, 317, 320, 329, 333, 336, 343, 351, 359, 364, 367, 376, 387, 394, 404, 407, 413, 424, 439, 442, 451, 455, 462, 465, 479, 484, 492, 502, 505, 531, 567, 605, 616, 653, 712, 723, 739, 753, 822, 832], "ζ = 1/2": [54, 65, 96, 119, 135, 139, 191, 198, 218, 234, 242, 245, 248, 260, 263, 270, 274, 283, 289, 299, 308, 310, 314, 329, 332, 338, 341, 350, 357, 362, 370, 377, 380, 395, 402, 412, 417, 426, 439, 447, 451, 456, 461, 464, 485, 488, 488, 500, 507, 525, 570, 615, 618, 637, 719, 724, 742, 746, 821, 832]}}, "density_of_states": {"bin_width_cm-1": 50, "percent_of_modes": [0, 3, 4, 6, 8, 13, 12, 12, 11, 10, 4, 3, 3, 2, 3, 3, 3, 0]}, "mean_frequency_cm-1": 390, "mean_frequency_by_element_cm-1": {"Li": 356, "Mo": 264, "O": 443}, "debye_temperature_of_the_mean_frequency_K": 748, "widest_gap_cm-1": 0, "zero_point_energy_meV_per_atom": 72.6, "vibrational_free_energy_meV_per_atom": {"50 K": 72, "100 K": 72, "200 K": 66, "298 K": 53, "600 K": -22, "1000 K": -176}, "vibrational_entropy_J_per_K_mol_atoms": {"50 K": 0.5, "100 K": 2.7, "200 K": 9.4, "298 K": 15.9, "600 K": 30.6, "1000 K": 42.7}, "isochoric_heat_capacity_J_per_K_mol_atoms": {"50 K": 1.3, "100 K": 5.7, "200 K": 14.0, "298 K": 18.5, "600 K": 22.9, "1000 K": 24.2}, "isochoric_specific_heat_at_298_K_J_per_g_K": 0.906, "mean_on_site_force_constant_N_per_m": {"Li": 58, "Mo": 661, "O": 219}, "rms_displacement_along_one_axis_at_298_K_Å": {"Li": 0.123, "Mo": 0.069, "O": 0.081}, "rms_displacement_along_one_axis_at_0_K_Å": {"Li": 0.089, "Mo": 0.034, "O": 0.055}, "rms_displacement_by_axis_at_298_K_Å": {"Li": {"a": 0.117, "b": 0.128, "c": 0.122}, "Mo": {"a": 0.067, "b": 0.079, "c": 0.063}, "O": {"a": 0.078, "b": 0.084, "c": 0.079}}}, "ground_state": {"method": "r²SCAN", "program": "dft", "energy_above_hull_meV_per_atom": 11, "magnetic_order": "none"}, "notes_on_the_results": {"notes": ["The zone's boundary is listed only where a wave doubles the cell. The softest mode there has 66% of its kinetic energy on Mo, 22% on O and 12% on Li, and moves the atoms mostly along b.", "The spectrum has no gap wider than 6 cm⁻¹.", "The remaining notes are on the crystal's structure and ground state.", "The crystal lies 11 meV per atom above another structure of this formula, one from OQMD in space group C2/c."]}, "run_times": {"this_property": ["r²SCAN single point, 286 runs: from 7 s (20 atoms, 128 k-points) to 27 s (40 atoms, 64 k-points) on 16 vCPUs, summing to 74 min.", "r²SCAN DFPT permittivity and Born charges with their ground state (20 atoms, 60 k-points, further k-points of its own for the field's response): 14 s on 16 vCPUs (AMD EPYC).", "phonopy, phonon spectrum and thermal properties from given force constants (20 atoms): 13 s on 4 vCPUs (AMD EPYC).", "phonopy, phonon density of states from given force constants (20 atoms): 7 s on 4 vCPUs (AMD EPYC).", "phonopy, phonon dispersion from given force constants (20 atoms): 2 s on 4 vCPUs (AMD EPYC).", "Together these used 20 vCPU-hours."]}}